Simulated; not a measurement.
{"property": "binding energies and charge levels of a defect pair", "host": "silicon", "formula": "Si", "space_group": "Fd-3m", "defect": "Au on a site of Si next to In on a site of Si", "symbol": "Au_Si–In_Si", "method": "The defects' values and the gaps are calculated by DFT, and not measured. The main ones are the hybrid HSE06's, with r²SCAN's beside them where those were obtained. The program is the DFT code (and for some runs version 0.2.0), a plane-wave PAW code, at 420 eV, with one mean-value k-point in each supercell. In every functional the cell is held at r²SCAN's lattice, and the host's sites and the distances between them are r²SCAN's. At each charge r²SCAN relaxed many starts in the small cell (sites, bonds made or broken, spins and random moves), and the best of those in the main cell. HSE06 then relaxed the best few at the charges that might be stable, with further starts where a carrier might settle on one atom. In the main cell the lowest states' energies add r²SCAN's change from that k-point to a 2×2×2 mesh. Charged cells have Kumagai and Oba's correction (Phys. Rev. B 89, 195205), by our own code, with the static permittivity. Band edges are the perfect crystal's in the same functional, a hybrid's from a coarse mesh plus r²SCAN's change to a fine one, and they aren't shifted to the measured gap. As a check of the size, r²SCAN's lowest structures were relaxed again in the large cell. There is no spin–orbit coupling, dispersion term or vibrational energy. Each run's spin is collinear and fixed. Open shells with no net spin were tried only on dangling bonds in a covalent crystal, or where some moments had turned over by themselves. Holes on separate anions were mostly tried only with parallel spins, so their net spin is undecided.", "known_error": "Against 60 measured levels of pairs, most of them in Si and none a deep one in an oxide, this method's HSE06 missed by 0.09 eV on average and by at most 0.42, so close levels or spins may be in the wrong order, and 14 of the 60 came out metastable or at or beyond a band's edge. Against 18 measured binding energies HSE06 missed by 0.21 eV on average and by at most 0.74, nearly always binding too strongly. Other functionals' values weren't checked against measurements. Levels in wide-gap oxides and nitrides are probably less sure, since they move with the share of exact exchange. The large cell moved about 95% of r²SCAN's levels and bindings by 0.09 eV or less, though it tends to move a layered host's further. Searching 61 defects again, with three times the random moves, found a lower state in HSE06 for 5 of them, by 0.2 to 0.5 eV, and at 7 of 183 stable charges.", "definitions": "The two parts are nearest neighbours of their kinds of site, and an interstitial lies beside its partner or on an atom beside it. A binding energy is the separate parts' energy less the pair's, so it's positive where they attract. At a fixed charge the parts share it in the cheapest way that their counted states allow, which may leave a hole (h⁺) or an electron (e⁻) to the crystal. At a given Fermi level each has its own stable charge, and electrons come and go at that level. A neutral defect is the lowest of its neutral state and its charged ones with their carriers given to the crystal, at the band's edge or self-trapped. Each charge has the lowest sites, shape and spin that were found for it, so a level may join states on unlike sites. Levels are thermodynamic. Stable charges, structures and unlabelled values are HSE06's. A level at or just beyond an edge is of a localised state, and may lie inside the real gap, above all where HSE06's is too narrow. Another functional's values are for the same charges, from its own valence band, and may lie outside its own gap. They're left out where no such state was obtained in it, or its lowest isn't counted. A state isn't counted if a carrier has over 30% of its weight spread on the far half of the atoms, so shallow, hydrogen-like levels are missing, and such a donor or acceptor shows as charged across the gap. Nor is one in which the host breaks down at an extreme charge, by joining its anions with more holes than the parts bring or by further atoms leaving their sites, though most that have a milder charge's shape do count, as do most pairs with v_O at +2. Such states weren't searched in full. A state's energy is its cell's less the perfect cell's, with its electrons exchanged at the valence band's top and no reservoir for its atoms. Its nearest atoms are in Å from its middle. An atom's moment is the spin in its share of the cell, which can be a neighbour's dangling bond's. A small v is a vacancy.", "notes_with_values_in_HSE06_unless_they_name_another_method": ["Some of these results are doubtful; see the notes after them."], "band_gap_eV": {"HSE06": 1.14, "r2SCAN": 0.77}, "binding_energies": {"at_fixed_charge": [{"reaction": "Au_Si(+1) + In_Si(0) → Au_Si–In_Si(+1)", "binding_eV": {"HSE06": 1.46}}, {"reaction": "Au_Si(+1) + In_Si(-1) → Au_Si–In_Si(0)", "binding_eV": {"HSE06": 1.38, "r2SCAN": 1.23, "r2SCAN_in_the_large_cell": 1.21}}, {"reaction": "Au_Si(0) + In_Si(-1) → Au_Si–In_Si(-1)", "binding_eV": {"HSE06": 0.91, "r2SCAN": 0.82, "r2SCAN_in_the_large_cell": 0.84}}, {"reaction": "Au_Si(-1) + In_Si(-1) → Au_Si–In_Si(-2)", "binding_eV": {"HSE06": 0.52, "r2SCAN": 0.45, "r2SCAN_in_the_large_cell": 0.46}}], "by_fermi_level_in_HSE06": [{"fermi_level": "the valence band's top", "reaction": "Au_Si(+1) + In_Si(0) → Au_Si–In_Si(+1)", "binding_eV": {"HSE06": 1.46}}, {"fermi_level": "mid-gap", "reaction": "Au_Si(0) + In_Si(-1) → Au_Si–In_Si(0) + e⁻", "binding_eV": {"HSE06": 0.99}}, {"fermi_level": "the conduction band's bottom", "reaction": "Au_Si(-1) + In_Si(-1) → Au_Si–In_Si(-2)", "binding_eV": {"HSE06": 0.52}}], "between_neutral_defects_in_HSE06": {"binding_eV": {"HSE06": 1.43}, "with_their_carriers_in_the_crystal": []}}, "stable_charges_in_HSE06": [1, 0, -1, -2], "charge_transition_levels": [{"transition": "(+1/0)", "above_valence_band_eV": {"HSE06": 0.22, "r2SCAN": 0.11, "r2SCAN_in_the_large_cell": 0.13}, "below_conduction_band_in_HSE06_eV": 0.93}, {"transition": "(0/-1)", "above_valence_band_eV": {"HSE06": 0.66, "r2SCAN": 0.49, "r2SCAN_in_the_large_cell": 0.47}, "below_conduction_band_in_HSE06_eV": 0.49}, {"transition": "(-1/-2)", "above_valence_band_eV": {"HSE06": 1.07, "r2SCAN": 0.88, "r2SCAN_in_the_large_cell": 0.88}, "below_conduction_band_in_HSE06_eV": 0.07}], "levels_at_or_just_beyond_an_edge_in_HSE06": [{"transition": "(+2/+1)", "above_valence_band_eV": {"HSE06": -0.09, "r2SCAN": -0.18, "r2SCAN_in_the_large_cell": -0.14}, "below_conduction_band_in_HSE06_eV": 1.23}], "parts_alone": {"Au_Si": {"stable_charges_in_HSE06": [1, 0, -1], "charge_transition_levels": [{"transition": "(+1/0)", "above_valence_band_eV": {"HSE06": 0.19, "r2SCAN": 0.08, "r2SCAN_in_the_large_cell": 0.1}, "below_conduction_band_in_HSE06_eV": 0.96}, {"transition": "(0/-1)", "above_valence_band_eV": {"HSE06": 0.68, "r2SCAN": 0.52, "r2SCAN_in_the_large_cell": 0.51}, "below_conduction_band_in_HSE06_eV": 0.46}], "levels_at_or_just_beyond_an_edge_in_HSE06": [{"transition": "(+2/+1)", "above_valence_band_eV": {"HSE06": -0.08, "r2SCAN": -0.15, "r2SCAN_in_the_large_cell": -0.1}, "below_conduction_band_in_HSE06_eV": 1.23}, {"transition": "(-1/-2)", "above_valence_band_eV": {"HSE06": 1.18, "r2SCAN": 0.94, "r2SCAN_in_the_large_cell": 0.93}, "below_conduction_band_in_HSE06_eV": -0.04}]}, "In_Si": {"stable_charges_in_HSE06": [0, -1], "charge_transition_levels": [{"transition": "(0/-1)", "above_valence_band_eV": {"HSE06": 0.14}, "below_conduction_band_in_HSE06_eV": 1.01}]}}, "states": [{"method": "HSE06, with r²SCAN's change to the finer mesh in its energy", "charge": 2, "stable_for_fermi_levels_eV": null, "net_spin_μB": 0, "structure": "One Au lies on a 4-fold site of Si, with 3 Si at 2.44 to 2.45 Å and 1 In at 2.72 Å. One In lies on a 4-fold site of Si, with 3 Si at 2.55 Å and 1 Au at 2.72 Å. Those two atoms are 2.72 Å apart.", "energy_eV": {"HSE06": -17479.044}, "of_which_Kumagai_Oba_correction_eV": 0.502}, {"method": "HSE06, with r²SCAN's change to the finer mesh in its energy", "charge": 1, "stable_for_fermi_levels_eV": [0.0, 0.22], "net_spin_μB": 1, "structure": "One Au lies 0.32 Å from a 4-fold site of Si, with 3 Si at 2.41 to 2.43 Å and 1 In at 2.74 Å. One In lies on a 4-fold site of Si, with 3 Si at 2.53 to 2.54 Å and 1 Au at 2.74 Å. Those two atoms are 2.74 Å apart. Its largest moments, in μB, are 0.24 on Si and 0.16 on Au.", "energy_eV": {"HSE06": -17479.131}, "of_which_Kumagai_Oba_correction_eV": 0.165, "nearest_atoms": ["Au -0.81 0.76 0.81", "In 0.81 -0.76 -0.81", "Si -2.05 -0.89 2.05", "Si 0.86 2.09 1.98", "Si -1.98 2.09 -0.86", "Si 2.22 0.79 -2.22", "Si 2.20 -2.19 0.76", "Si -0.76 -2.19 -2.20"]}, {"method": "HSE06, with r²SCAN's change to the finer mesh in its energy", "charge": 0, "stable_for_fermi_levels_eV": [0.22, 0.66], "net_spin_μB": 2, "structure": "One Au lies 0.36 Å from a 4-fold site of Si, with 3 Si at 2.41 Å and 1 In at 2.75 Å. One In lies on a 4-fold site of Si, with 3 Si at 2.53 Å and 1 Au at 2.75 Å. Those two atoms are 2.75 Å apart. Its largest moments, in μB, are 0.32 on Au, 0.27 on Si, 0.25 on Si and 0.25 on Si.", "energy_eV": {"HSE06": -17478.915}, "of_which_Kumagai_Oba_correction_eV": 0, "nearest_atoms": ["Au 0.79 0.79 0.80", "In -0.79 -0.79 -0.80", "Si 2.02 -0.90 2.00", "Si -0.90 2.02 2.00", "Si 2.01 2.01 -0.89", "Si -2.21 -2.21 0.74", "Si 0.76 -2.21 -2.22", "Si -2.21 0.76 -2.22"], "next_state_found": {"method": "HSE06, with r²SCAN's change to the finer mesh in its energy", "higher_by_eV": {"HSE06": 0.01}, "net_spin_μB": 0, "structure": "One Au lies 0.40 Å from a 4-fold site of Si, with 3 Si at 2.36 to 2.41 Å and 1 In at 2.76 Å. One In lies on a 4-fold site of Si, with 3 Si at 2.52 to 2.54 Å and 1 Au at 2.76 Å. Those two atoms are 2.76 Å apart."}}, {"method": "HSE06, with r²SCAN's change to the finer mesh in its energy", "charge": -1, "stable_for_fermi_levels_eV": [0.66, 1.07], "net_spin_μB": 1, "structure": "One Au lies 0.42 Å from a 4-fold site of Si, with 3 Si at 2.36 to 2.39 Å and 1 In at 2.74 Å. One In lies on a 4-fold site of Si, with 3 Si at 2.52 to 2.53 Å and 1 Au at 2.74 Å. Those two atoms are 2.74 Å apart. Its largest moments, in μB, are 0.19 on Si, 0.18 on Si and 0.17 on Au.", "energy_eV": {"HSE06": -17478.258}, "of_which_Kumagai_Oba_correction_eV": 0.021, "nearest_atoms": ["Au 0.82 0.81 0.75", "In -0.82 -0.81 -0.75", "Si 1.96 1.98 -0.94", "Si 1.85 -0.92 2.02", "Si -0.91 1.86 2.01", "Si -2.25 -2.25 0.75", "Si -2.24 0.70 -2.20", "Si 0.70 -2.23 -2.20"]}, {"method": "HSE06, with r²SCAN's change to the finer mesh in its energy", "charge": -2, "stable_for_fermi_levels_eV": [1.07, 1.14], "net_spin_μB": 0, "structure": "One Au lies 0.44 Å from a 4-fold site of Si, with 3 Si at 2.35 Å and 1 In at 2.72 Å. One In lies on a 4-fold site of Si, with 3 Si at 2.53 to 2.54 Å and 1 Au at 2.72 Å. Those two atoms are 2.72 Å apart.", "energy_eV": {"HSE06": -17477.187}, "of_which_Kumagai_Oba_correction_eV": 0.236, "nearest_atoms": ["Au 0.79 -0.78 -0.79", "In -0.79 0.78 0.79", "Si 1.90 -1.88 0.96", "Si -0.96 -1.88 -1.91", "Si 1.92 0.95 -1.92", "Si -2.25 -0.68 2.25", "Si 0.69 2.24 2.24", "Si -2.24 2.24 -0.69"]}], "search": {"charges_tried": [-6, -5, -4, -3, -2, -1, 0, 1, 2, 3, 4], "r2SCAN_relaxations_in_the_small_cell": 372, "r2SCAN_relaxations_in_the_main_cell": 16, "HSE06_relaxations": 7}, "host_crystal": {"lattice": "relaxed in r²SCAN", "primitive_cell_Å": ["0.0000 2.7221 -2.7221", "-2.7221 -2.7221 0.0000", "0.0000 2.7221 2.7221"], "atoms_Å": ["Si -2.0415 0.6805 -2.0416", "Si -0.6805 2.0416 2.0416"], "static_permittivity_in_r2SCAN_xx_yy_zz": [11.7, 11.7, 11.7], "supercells": {"small": {"atoms": 64, "nearest_image_Å": 10.9}, "main": {"atoms": 216, "nearest_image_Å": 16.3, "matrix": [[-3, -6, -3], [-3, 0, 3], [-3, 0, -3]], "k_point": [0.23, -0.23, -0.25]}, "large": {"atoms": 512, "nearest_image_Å": 21.8}}}, "notes_on_the_results": {"notes_with_values_in_HSE06_unless_they_name_another_method": ["Au_Si–In_Si(0) has another spin within 0.1 eV, so its spin is undecided.", "Au_Si(+1) has another spin within 0.1 eV, so its spin is undecided.", "Au_Si(0) has another spin within 0.1 eV, so its spin is undecided.", "Au_Si(-1) has another spin within 0.1 eV, so its spin is undecided."]}, "run_times": ["search of many r²SCAN relaxations, four at a time, in the small cell, 16 runs (64 atoms): 359 to 1,202 s each on 16 vCPUs (AMD EPYC, Intel Xeon).", "r²SCAN relaxation, in the main cell, 17 runs: 70 to 315 s each on 8 vCPUs (AMD EPYC, Intel Xeon).", "HSE06 band edges, in the primitive cell (2 atoms): 7 s on 32 vCPUs (AMD EPYC).", "r²SCAN band edges, in the primitive cell, 2 runs (2 atoms): 6 to 14 s each on 32 vCPUs (AMD EPYC).", "HSE06 relaxation, in the main cell, 8 runs: 7 to 158 s each on one H100.", "r²SCAN single point, in the main cell on 2×2×2 k-points, 13 runs: 87 to 272 s each on 16 vCPUs (AMD EPYC).", "r²SCAN single point, in the main cell, 6 runs: 58 to 216 s each on 8 vCPUs (AMD EPYC).", "r²SCAN relaxation, in the large cell: 113 s on 32 vCPUs (AMD EPYC).", "r²SCAN relaxation, in the large cell, 5 runs: 9 to 19 s each on one H100."]}